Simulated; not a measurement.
{"subject": "A step of wet etching: the Si–C bond of Si(OH)₃–CH₂SiH₃, attacked in water by water, with 1 further water molecule", "context": "The cluster is a free molecule that stands for one site of SiC or SiCO, with no lattice to hold it. The etchant is met in rinses and every aqueous bath. Clusters and etchants are crossed systematically, so this needn't be a workable etch, and one step's rate isn't a film's etch rate.", "cluster_smiles": "O[Si:1](O)(O)[CH2:2][SiH3]", "etchant_smiles": "[OH2:3]", "numbered_atoms": "1 is the centre, 2 leaves it, and 3 or an atom like it attacks. Protons on N, O, S and halogens are free to move, so the names are of the starting forms.", "total_charge": 0, "method": {"search": "A learned potential (OrbMol-v2), with a correction for the solvent that we fitted to DFT, searched at random for the complexes, intermediates and saddles, with protons passing directly or by way of the other molecules. It kept only paths on which the named etchant breaks the named bond, though a water may bind the centre too, and which leave the cluster's other bonds whole. So an attack by another of the molecules, on another bond or on a capping group may be faster. Most of that search ran on a quicker network that we taught to copy the potential, which then refined the lowest. All structures are closed shells, so no path by way of radicals, or of the solid's own electrons and holes, was searched.", "structures_and_vibrations": "B3LYP-D4 in PySCF, in a C-PCM continuum of water with SMD's radii (but at least 2 Å for metals), then converged the lowest candidates, followed each saddle downhill to both its ends by relaxations in short steps, and gave the vibrations, by differences of its forces. Its basis is def2-SVP on H to F, and def2-TZVP on heavier atoms without the main groups' f functions, with diffuse functions on N, chalcogens and halogens. Every structure, vibration and energy here is from DFT or beyond. ", "energies": "Final energies are single points by PySCF, in the def2-TZVPD basis with density fitting, in SMD's continuum of water at 25 °C, with SMD18's radii for Br and I and at least 2 Å for each metal. Elements past Kr have def2's scalar-relativistic core potentials, and there is no other relativity, no spin–orbit coupling and no counterpoise correction. The second continuum is C-PCM, with 1.2 times the van der Waals radii (1.32 Å for H, and at least 2.4 Å for metals) and no surface tensions. The values in a vacuum are on the same structures. There most ions with two or more negative charges don't bind their last electrons, which only the basis holds in. CCSD(T) is a composite estimate of its basis limit in a vacuum, with ωB97M-V's solvation energy added: Hartree–Fock in quadruple zeta, MP2's correlation extrapolated from triple and quadruple zeta (both by PySCF), and Psi4's DLPNO-CCSD(T) less its local MP2 in triple zeta, with its normal cut-offs, but for a tight one on pairs and looser ones on triples. The bases are jun-cc-pV(n+d)Z for H, B to F and Al to Cl, cc-pwCVnZ for the d block, and aug-cc-pwCVnZ less its highest diffuse shell for the heavier p block, with core potentials from Cu on. The d block's outer cores and the heavier p block's d shells are correlated, and other cores are frozen. On 14 small reactions of ours, the local approximation was 0.014 eV (0.6% of their mean size) from canonical CCSD(T) on average, and at most 0.04 eV (3%), and bound every complex a little too weakly.", "charges_and_bond_orders": "Charges, Wiberg's bond orders (both in intrinsic atomic orbitals) and frontier levels are ωB97M-V's in SMD. Atoms are numbered by their lines in that point's own structure, and angles are in degrees.", "free_energies": "A free energy adds to each method's energy the zero-point and thermal terms of a rigid rotor and harmonic oscillator, with Grimme's free-rotor entropy for soft modes, at 1 mol/L. Each state is the lowest arrangement that was found for it, with no symmetry number or entropy of conformers, so values are for one bond. Changes of conformer and of hydrogen bonds, the moves of protons away from an intermediate's centre or within the reactants' and products' complexes, and a metal's uptake of water are all taken to be fast.", "barriers_and_rates": "The barrier is the largest rise in free energy along the path, from the separate reactants, their complex, or any intermediate that is reached before that rise's top. B3LYP-D4, with estimated thermal terms, judges which minima off the path are so reached. But where such a minimum seemed deep enough to raise the barrier, and its way in lay within about 30 kJ/mol of that top, ωB97M-V at 25 °C settles it for all methods. Every method's barrier is along the path that is lowest by ωB97M-V, which needn't be its own lowest. Rates are Eyring's, with no tunnelling or recrossing. The continuum is that of pure water at 25 °C at every temperature, which is a rough stand-in for a hot or concentrated bath, and its own entropy is counted in the energy. Bringing molecules together costs a gas's entropy here, so a barrier from the separate reactants probably grows too fast with temperature, by roughly 15 kJ/mol in 100 K, and these rates give no reliable activation energy."}, "known_errors": "These calculations missed their check against measurements, in every method. On 31 measured rates of molecules in water, ωB97M-V's barriers are 13 kJ/mol (17%) off on average, which is over a hundredfold in rate. It orders 49 of 53 clearly different pairs of molecules' rates rightly, but its differences are about as far off as the measured ones are large. Against 19 etch rates of Si, Ge and their compounds, each taken as one site's barrier, it's 27 kJ/mol (30%) off, and orders only 16 of 21 clear pairs rightly, so it doesn't predict selectivities. Its 22 activation energies are 30 kJ/mol (51%) too low on average. No molecule tested an oxidation, fluoride's attack on Si, or any bond of Si or Ge but Si–O, and nothing tested HfO₂, ZrO₂, a low-k film or any III–V compound but AlN. In our own tests, three new searches in place of the one, with an earlier and less thorough way of following them up, moved 102 barriers by 4 kJ/mol (6%) on average, 13 of them by over 10, and by at most 26. Converging and vibrating the structures again in a triple-zeta basis on every atom moved 21 smaller cases' barriers by 1.2 kJ/mol (1.4%) on average, and by at most 4. The forces leave out the grid's response. Adding it, on a finer grid, moved 34 structures' free energies by 0.3 kJ/mol on average (0.4% of a typical barrier), and by at most 3.", "separate_reactants": {"about": "The zero of every level is the cluster alone at 1 mol/L, and the etchant together with its waters at 27.7 mol/L, which is pure water's 55.3 shared among such clusters, each in the continuum.", "cluster": {"centre": "Si2", "centre's_charge": 1.86, "centre's_neighbours": [{"atoms": "Si2–C5", "group": "CH₂(Si), which leaves", "length_ang": 1.842, "bond_order": 0.78, "charge": -1.14}, {"atoms": "Si2–O1", "group": "OH", "length_ang": 1.65, "bond_order": 0.75, "charge": -0.92, "hydrogen_bonds_accepted": 0, "angle_from_the_leaving_atom": 107}, {"atoms": "Si2–O3", "group": "OH", "length_ang": 1.645, "bond_order": 0.75, "charge": -0.92, "hydrogen_bonds_accepted": 0, "angle_from_the_leaving_atom": 108}, {"atoms": "Si2–O4", "group": "OH", "length_ang": 1.652, "bond_order": 0.75, "charge": -0.91, "hydrogen_bonds_accepted": 0, "angle_from_the_leaving_atom": 115}], "highest_filled_eV": -10.857, "lowest_empty_eV": 0.716}, "etchant_with_its_waters": {"molecules": "2 H₂O", "highest_filled_eV": -11.431}}, "mechanism": "direct: no adduct of the new group was found to lie on the path", "lowest_path_found": [{"point": "the reactants' complex", "molecules": "Si₂CH₈O₃ + 2 H₂O", "free_energy_at_25_C_kJ_per_mol": {"ωB97M-V": 13.5, "PBE0-D3(BJ)": 9.0, "r²SCAN-D4": 8.4, "LC-ωPBE-D3(BJ)": 15.3, "CCSD(T)": 15.5, "ωB97M-V in C-PCM": 15.4}, "energy_without_thermal_terms_by_ωB97M-V_kJ_per_mol": -36.4, "centre": "Si2", "centre's_charge": 1.85, "centre's_neighbours": [{"atoms": "Si2–C5", "group": "CH₂(Si), which leaves", "length_ang": 1.852, "bond_order": 0.75, "charge": -1.15}, {"atoms": "Si2–O1", "group": "OH", "length_ang": 1.644, "bond_order": 0.75, "charge": -0.95, "hydrogen_bonds_accepted": 0, "angle_from_the_leaving_atom": 112}, {"atoms": "Si2–O3", "group": "OH", "length_ang": 1.648, "bond_order": 0.75, "charge": -0.91, "hydrogen_bonds_accepted": 0, "angle_from_the_leaving_atom": 107}, {"atoms": "Si2–O4", "group": "OH", "length_ang": 1.646, "bond_order": 0.75, "charge": -0.94, "hydrogen_bonds_accepted": 0, "angle_from_the_leaving_atom": 112}]}, {"point": "saddle 1", "what": "Between the two ends of its descents, Si2–O7 forms, Si2–C5 breaks and H18 moves from O7 to C5.", "unstable_mode_per_cm": "725i", "that_mode_mostly_changes": ["C5–H18"], "free_energy_at_25_C_kJ_per_mol": {"ωB97M-V": 195.7, "PBE0-D3(BJ)": 187.8, "r²SCAN-D4": 179.5, "LC-ωPBE-D3(BJ)": 201.5, "CCSD(T)": 204.4, "ωB97M-V in C-PCM": 197.4}, "energy_without_thermal_terms_by_ωB97M-V_kJ_per_mol": 158.5, "centre": "Si2", "centre's_charge": 1.9, "centre's_neighbours": [{"atoms": "Si2–C5", "group": "CH₂(Si), which leaves", "length_ang": 2.517, "bond_order": 0.26, "charge": -1.2}, {"atoms": "Si2–O1", "group": "OH", "length_ang": 1.644, "bond_order": 0.76, "charge": -0.9, "hydrogen_bonds_accepted": 0, "angle_from_the_leaving_atom": 87}, {"atoms": "Si2–O3", "group": "OH", "length_ang": 1.645, "bond_order": 0.76, "charge": -0.9, "hydrogen_bonds_accepted": 0, "angle_from_the_leaving_atom": 85}, {"atoms": "Si2–O4", "group": "OH", "length_ang": 1.666, "bond_order": 0.7, "charge": -0.93, "hydrogen_bonds_accepted": 0, "angle_from_the_leaving_atom": 171}, {"atoms": "Si2–O7", "group": "OH₂", "length_ang": 1.745, "bond_order": 0.53, "charge": -0.75, "hydrogen_bonds_accepted": 0, "angle_from_the_leaving_atom": 73}], "other_changing_bonds": [{"atoms": "C5–H18", "length_ang": 1.693, "bond_order": 0.19}, {"atoms": "O7–H18", "length_ang": 1.057, "bond_order": 0.59}]}, {"point": "the products' complex", "molecules": "SiH₄O₄ + SiCH₆ + H₂O", "free_energy_at_25_C_kJ_per_mol": {"ωB97M-V": -61.1, "PBE0-D3(BJ)": -57.5, "r²SCAN-D4": -66.8, "LC-ωPBE-D3(BJ)": -56.4, "CCSD(T)": -59.7, "ωB97M-V in C-PCM": -59.6}, "energy_without_thermal_terms_by_ωB97M-V_kJ_per_mol": -104.1, "centre": "Si2", "centre's_charge": 1.95, "centre's_neighbours": [{"atoms": "Si2–C5", "group": "CH₃(Si), which leaves", "length_ang": 4.309, "bond_order": 0, "charge": -0.88}, {"atoms": "Si2–O1", "group": "OH", "length_ang": 1.636, "bond_order": 0.74, "charge": -0.92, "hydrogen_bonds_accepted": 0}, {"atoms": "Si2–O3", "group": "OH", "length_ang": 1.639, "bond_order": 0.74, "charge": -0.92, "hydrogen_bonds_accepted": 0}, {"atoms": "Si2–O4", "group": "OH", "length_ang": 1.64, "bond_order": 0.74, "charge": -0.92, "hydrogen_bonds_accepted": 0}, {"atoms": "Si2–O7", "group": "OH", "length_ang": 1.625, "bond_order": 0.78, "charge": -0.94, "hydrogen_bonds_accepted": 0}]}], "barrier": {"at_25_C_kJ_per_mol": {"ωB97M-V": 195.7, "PBE0-D3(BJ)": 187.8, "r²SCAN-D4": 179.5, "LC-ωPBE-D3(BJ)": 201.5, "CCSD(T)": 204.4, "ωB97M-V in C-PCM": 197.4}, "range_over_the_methods_kJ_per_mol": 24.9, "that_range_as_percent_of_ωB97M-V's_barrier": 13, "by_ωB97M-V_it_runs": "from the separate reactants to saddle 1", "its_parts_by_ωB97M-V_kJ_per_mol": {"energy_in_a_vacuum": 150.9, "the_continuum": 7.5, "zero_point_energy": -0.9, "thermal_enthalpy": -3.0, "minus_T_times_entropy": 41.1}, "the_same_rise_by_the_structures'_B3LYP-D4_kJ_per_mol": 213.2}, "rates": [{"celsius": 25, "barrier_by_ωB97M-V_kJ_per_mol": 195.7, "log10_of_the_rate_per_second_in_pure_water": {"ωB97M-V": -21.5, "PBE0-D3(BJ)": -20.1, "r²SCAN-D4": -18.6, "LC-ωPBE-D3(BJ)": -22.5, "CCSD(T)": -23.0, "ωB97M-V in C-PCM": -21.8}}, {"celsius": 80, "barrier_by_ωB97M-V_kJ_per_mol": 203.7, "log10_of_the_rate_per_second_in_pure_water": {"ωB97M-V": -17.3, "PBE0-D3(BJ)": -16.1, "r²SCAN-D4": -14.9, "LC-ωPBE-D3(BJ)": -18.1, "CCSD(T)": -18.5, "ωB97M-V in C-PCM": -17.5}}, {"celsius": 160, "barrier_by_ωB97M-V_kJ_per_mol": 215.3, "log10_of_the_rate_per_second_in_pure_water": {"ωB97M-V": -13.0, "PBE0-D3(BJ)": -12.1, "r²SCAN-D4": -11.1, "LC-ωPBE-D3(BJ)": -13.7, "CCSD(T)": -14.1, "ωB97M-V in C-PCM": -13.2}}], "another_path": {"mechanism": "dissociative: the bond breaks before the new group binds", "points": ["the reactants' complex", {"point": "saddle 2", "what": "Between the two ends of its descents, Si2–C5 breaks, H11 moves from O4 to O7, H17 moves from O7 to O8 and H20 moves from O8 to C5.", "unstable_mode_per_cm": "1310i", "that_mode_mostly_changes": ["O8–H20", "C5–H20"], "free_energy_at_25_C_kJ_per_mol": {"ωB97M-V": 216.0, "PBE0-D3(BJ)": 200.0, "r²SCAN-D4": 188.0, "LC-ωPBE-D3(BJ)": 213.7, "CCSD(T)": 227.7, "ωB97M-V in C-PCM": 223.1}, "energy_without_thermal_terms_by_ωB97M-V_kJ_per_mol": 175.6, "centre": "Si2", "centre's_charge": 1.85, "centre's_neighbours": [{"atoms": "Si2–C5", "group": "CH₂(Si), which leaves", "length_ang": 1.974, "bond_order": 0.49, "charge": -1.14}, {"atoms": "Si2–O1", "group": "OH", "length_ang": 1.654, "bond_order": 0.72, "charge": -0.92, "hydrogen_bonds_accepted": 0, "angle_from_the_leaving_atom": 102}, {"atoms": "Si2–O3", "group": "OH", "length_ang": 1.651, "bond_order": 0.71, "charge": -0.93, "hydrogen_bonds_accepted": 0, "angle_from_the_leaving_atom": 107}, {"atoms": "Si2–O4", "group": "O", "length_ang": 1.567, "bond_order": 1.07, "charge": -1.12, "hydrogen_bonds_accepted": 1, "angle_from_the_leaving_atom": 112}], "other_changing_bonds": [{"atoms": "O4–H11", "length_ang": 1.543, "bond_order": 0.18}, {"atoms": "C5–H20", "length_ang": 1.396, "bond_order": 0.41}, {"atoms": "O7–H11", "length_ang": 1.025, "bond_order": 0.66}, {"atoms": "O7–H17", "length_ang": 1.541, "bond_order": 0.19}, {"atoms": "O8–H17", "length_ang": 1.029, "bond_order": 0.65}, {"atoms": "O8–H20", "length_ang": 1.267, "bond_order": 0.38}]}, {"point": "intermediate 1", "what": "an intermediate with the bond broken and nothing in its place", "molecules": "SiH₂O₃ + SiCH₆ + 2 H₂O", "free_energy_at_25_C_kJ_per_mol": {"ωB97M-V": 135.9, "PBE0-D3(BJ)": 127.8, "r²SCAN-D4": 114.9, "LC-ωPBE-D3(BJ)": 144.3, "CCSD(T)": 141.2, "ωB97M-V in C-PCM": 137.4}, "energy_without_thermal_terms_by_ωB97M-V_kJ_per_mol": 87.9, "centre": "Si2", "centre's_charge": 1.85, "centre's_neighbours": [{"atoms": "Si2–C5", "group": "CH₃(Si), which leaves", "length_ang": 3.737, "bond_order": 0, "charge": -0.89}, {"atoms": "Si2–O1", "group": "O", "length_ang": 1.545, "bond_order": 1.19, "charge": -1.08, "hydrogen_bonds_accepted": 1, "angle_from_the_leaving_atom": 83}, {"atoms": "Si2–O3", "group": "OH", "length_ang": 1.605, "bond_order": 0.82, "charge": -0.93, "hydrogen_bonds_accepted": 0, "angle_from_the_leaving_atom": 76}, {"atoms": "Si2–O4", "group": "OH", "length_ang": 1.621, "bond_order": 0.79, "charge": -0.89, "hydrogen_bonds_accepted": 0, "angle_from_the_leaving_atom": 136}]}, {"point": "held point 1", "what": "No lower saddle was found for this part, in which Si2–O8 forms. In its place this is the structure relaxed with Si2–O8 held apart, from which DFT falls to the bonded side when it's let go.", "force_left_on_that_bond_eV_per_ang": 0.0, "free_energy_at_25_C_kJ_per_mol": {"ωB97M-V": 150.3, "PBE0-D3(BJ)": 146.2, "r²SCAN-D4": 133.1, "LC-ωPBE-D3(BJ)": 158.5, "CCSD(T)": 154.6, "ωB97M-V in C-PCM": 153.7}, "energy_without_thermal_terms_by_ωB97M-V_kJ_per_mol": 111.2, "centre": "Si2", "centre's_charge": 1.85, "centre's_neighbours": [{"atoms": "Si2–C5", "group": "CH₃(Si), which leaves", "length_ang": 3.709, "bond_order": 0, "charge": -0.9}, {"atoms": "Si2–O1", "group": "O", "length_ang": 1.54, "bond_order": 1.21, "charge": -1.08, "hydrogen_bonds_accepted": 1, "angle_from_the_leaving_atom": 142}, {"atoms": "Si2–O3", "group": "OH", "length_ang": 1.62, "bond_order": 0.77, "charge": -0.9, "hydrogen_bonds_accepted": 0, "angle_from_the_leaving_atom": 74}, {"atoms": "Si2–O4", "group": "OH", "length_ang": 1.615, "bond_order": 0.78, "charge": -0.9, "hydrogen_bonds_accepted": 0, "angle_from_the_leaving_atom": 70}, {"atoms": "Si2–O8", "group": "OH₂", "length_ang": 3.37, "bond_order": 0, "charge": -0.83, "hydrogen_bonds_accepted": 0, "angle_from_the_leaving_atom": 132}]}, "the products' complex"], "barrier_at_25_C_kJ_per_mol": {"ωB97M-V": 216.0, "PBE0-D3(BJ)": 200.0, "r²SCAN-D4": 188.0, "LC-ωPBE-D3(BJ)": 213.7, "CCSD(T)": 227.7, "ωB97M-V in C-PCM": 223.1}}, "net_reaction": {"about": "That bond's reaction with the neutral reagent, between separate molecules in the continuum with no explicit water, each at 1 mol/L but for water, which is pure. Against eight measured equilibria, ωB97M-V's net reactions are 28 kJ/mol (109%) too favourable for the four in which HF replaces a borate's OH, and 6 (47%) off on average for the rest.", "smiles": "O + O[Si](O)(O)C[SiH3] >> C[SiH3] + O[Si](O)(O)O", "free_energy_at_25_C_kJ_per_mol": {"ωB97M-V": -95.7, "PBE0-D3(BJ)": -90.2, "r²SCAN-D4": -100.4, "LC-ωPBE-D3(BJ)": -89.5, "CCSD(T)": -96.1, "ωB97M-V in C-PCM": -101.7}, "energy_without_thermal_terms_by_ωB97M-V_kJ_per_mol": -82.9}, "other_saddles_or_held_points": {"about": "These are the structures' own B3LYP-D4 energies, with no thermal terms, above the reactants' complex. None is on the paths above.", "list": [{"between": ["the reactants' complex", "a side reaction's product"], "is_a_saddle": true, "energy_kJ_per_mol": 117.8, "changing_bonds_ang": ["O–H 1.26", "O–H 1.16", "O–H 1.04", "O–H 1.52"]}, {"between": ["the reactants' complex", "an adduct"], "is_a_saddle": true, "energy_kJ_per_mol": 135.0, "changing_bonds_ang": ["Si–O 2.28"]}, {"between": ["the products' complex", "an adduct"], "is_a_saddle": true, "energy_kJ_per_mol": 217.9, "changing_bonds_ang": ["Si–C 2.65", "C–H 1.71", "O–H 1.04"]}]}, "starts_in_the_search": 7627, "series": ["Si–CH₂SiH₃, with OH or F on the centre, in which what changes is the number of F groups on the centre", "Si(OH)₃ bound to a bridging C, in which what changes is the group that leaves", "Si(OH)–CH₂SiH₃, with OH or CH₂SiH₃ on the centre, in which what changes is the number of CH₂SiH₃ groups on the centre", "Si(OH)₃ bound to SiH₃ through a bridge, in which what changes is the bridge", "Si(OH)₃–CH₂SiH₃ with each etchant"], "structures_ang": {"the separate cluster": ["O -1.089 -1.054 -1.231", "Si 0.405 -0.538 -0.759", "O 1.176 -1.625 0.206", "O 1.382 -0.367 -2.080", "C 0.154 1.007 0.211", "Si -0.851 0.900 1.792", "H -1.162 -1.797 -1.848", "H 1.518 -2.446 -0.178", "H 1.048 0.132 -2.840", "H -0.332 1.747 -0.449", "H 1.149 1.413 0.467", "H -0.219 -0.029 2.763", "H -0.950 2.239 2.430", "H -2.228 0.418 1.516"], "the reactants' complex": ["O -1.689 -1.137 -0.127", "Si -0.451 -0.989 -1.198", "O -0.766 -1.991 -2.468", "O -0.378 0.544 -1.794", "C 1.166 -1.529 -0.475", "Si 1.811 -0.609 1.023", "O -1.863 0.879 1.677", "O -0.328 2.560 0.083", "H -1.312 1.554 1.218", "H -1.589 -1.854 -2.961", "H -0.354 1.300 -1.162", "H 1.936 -1.465 -1.264", "H 1.081 -2.595 -0.197", "H 3.128 -1.156 1.443", "H 1.991 0.838 0.731", "H 0.876 -0.730 2.172", "H -0.681 3.432 -0.153", "H -1.372 0.662 2.484", "H 0.577 2.725 0.396", "H -1.785 -0.437 0.571"], "saddle 1": ["O -0.328 2.002 -0.328", "Si 0.837 1.116 0.420", "O 2.424 1.178 -0.007", "O 0.867 2.029 1.813", "C 0.612 -0.524 -1.476", "Si -0.902 -1.370 -2.105", "O 0.359 -0.407 1.126", "O -1.607 -0.650 2.707", "H -0.453 -0.490 1.774", "H 2.677 0.640 -0.772", "H 1.541 1.800 2.467", "H 1.480 -1.210 -1.523", "H 0.830 0.301 -2.179", "H -2.055 -0.420 -2.145", "H -1.320 -2.496 -1.216", "H -0.820 -1.960 -3.479", "H -1.406 -0.270 3.578", "H 0.256 -0.808 0.154", "H -2.381 -0.154 2.390", "H -0.614 1.693 -1.199"], "the products' complex": ["O -0.565 3.519 -0.092", "Si 0.014 2.047 0.326", "O -1.264 1.416 1.136", "O 1.334 2.297 1.266", "C -0.406 -2.236 0.548", "Si 1.443 -1.982 0.647", "O 0.484 1.115 -0.919", "O -1.311 -0.110 -2.500", "H -0.199 0.676 -1.491", "H -1.231 0.488 1.410", "H 1.920 1.545 1.442", "H -0.839 -2.327 1.557", "H -0.641 -3.155 -0.013", "H 2.049 -1.849 -0.703", "H 2.095 -3.136 1.325", "H 1.780 -0.760 1.427", "H -1.806 -0.782 -2.003", "H -0.889 -1.388 0.039", "H -1.990 0.493 -2.841", "H 0.021 4.129 -0.565"], "saddle 2": ["O 2.159 -1.729 1.191", "Si 1.008 -1.192 0.130", "O -0.195 -2.319 0.216", "O 1.486 -0.891 -1.331", "C 0.330 0.425 1.035", "Si -0.647 2.031 1.391", "O -0.198 0.006 -3.032", "O -1.522 0.341 -0.871", "H 3.002 -1.254 1.220", "H -0.497 -2.604 1.092", "H 0.536 -0.396 -2.442", "H 0.209 -0.051 2.024", "H 1.325 0.908 0.987", "H -0.016 2.650 2.579", "H -0.549 2.949 0.236", "H -2.060 1.709 1.685", "H -1.103 0.211 -1.803", "H -0.516 -0.716 -3.596", "H -2.138 -0.397 -0.722", "H -0.613 0.317 0.010"], "intermediate 1": ["O 0.575 2.012 -0.223", "Si 0.938 1.160 1.012", "O 1.611 -0.295 0.936", "O 1.368 1.790 2.443", "C -1.816 -1.040 -0.230", "Si -1.667 -0.481 1.526", "O 0.545 0.747 -2.597", "O 1.753 -1.395 -1.437", "H 0.545 1.280 -1.755", "H 1.185 -2.176 -1.525", "H 1.660 -0.766 0.042", "H -2.136 -0.207 -0.874", "H -0.858 -1.433 -0.601", "H -2.884 0.150 2.083", "H -1.078 -1.460 2.462", "H -0.687 0.709 1.567", "H 1.316 -0.689 -1.983", "H 1.110 1.238 -3.212", "H -2.571 -1.841 -0.291", "H 1.092 2.696 2.658"], "held point 1": ["O -1.748 -0.511 -0.824", "Si -0.312 -0.250 -0.335", "O 0.174 -0.314 1.210", "O 0.952 -0.546 -1.297", "C 2.218 2.439 0.030", "Si 0.399 2.774 -0.009", "O -2.806 -2.962 -0.552", "O -0.202 -3.571 0.228", "H -3.451 -2.945 0.171", "H -1.156 -3.444 0.018", "H -0.483 -0.254 1.923", "H 2.457 1.641 0.748", "H 2.744 3.357 0.338", "H -0.330 1.510 -0.522", "H -0.232 3.011 1.305", "H -0.031 3.765 -1.018", "H -0.121 -3.325 1.161", "H -2.507 -2.019 -0.656", "H 2.579 2.148 -0.969", "H 1.857 -0.506 -0.949"]}, "run_times": ["search by a learned potential (OrbMol-v2) plus a model of solvation, 2 runs (14 to 20 atoms): 36 to 1,285 s each on 16 vCPUs (AMD EPYC).", "convergence of saddles, with the descents to their ends, by B3LYP-D4 in C-PCM water, in PySCF, 7 runs (20 atoms): 37 to 592 s each on 8 vCPUs (AMD EPYC, Intel Xeon).", "relaxation of the lowest candidates by B3LYP-D4 in C-PCM water, in PySCF, 3 runs (20 atoms): 215 to 335 s each on 8 vCPUs (AMD EPYC).", "vibrations by B3LYP-D4 in C-PCM water, in PySCF, 6 runs (20 atoms): 249 to 334 s each on 16 vCPUs (AMD EPYC, Intel Xeon).", "relaxation of the lowest candidates by B3LYP-D4 in C-PCM water, in PySCF, 5 runs (3 to 14 atoms): 16 to 429 s each on 4 vCPUs (AMD EPYC, Intel Xeon).", "vibrations by B3LYP-D4 in C-PCM water, in PySCF, 5 runs (3 to 14 atoms): 7 to 440 s each on 4 vCPUs (AMD EPYC, Intel Xeon).", "search by a learned potential (OrbMol-v2) plus a model of solvation, 4 runs (3 to 9 atoms): 10 to 208 s each on 4 vCPUs (AMD EPYC, Intel Xeon).", "def2-TZVPD single points in PySCF, in four functionals in SMD water, and in ωB97M-V also in C-PCM and a vacuum, 11 runs (3 to 20 atoms): 18 to 594 s each on 4 vCPUs (AMD EPYC, Intel Xeon)."]}